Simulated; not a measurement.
{"formula": "Sc6SbAs3S2", "space_group": "C2/m", "property": "orbital make-up of the electronic states", "method": {"name": "r²SCAN, with Löwdin's projections of the states", "program": "our DFT code", "known_error": "In our tests on 61 crystals, our DFT code and VASP agreed within 0.05 eV on a centre and 1 point on a share nine times in ten, but another choice of orbitals often changes a share by 10 to 60% of itself, and typically moves a centre by 0.1 eV, or by 0.3 for an early metal's d and 0.7 for a metal's p."}, "notes": ["Our DFT code projects the states on free atoms' orbitals, made orthogonal by Löwdin's method, and our own script averages over energy, so counts and shares are approximate.", "A shell's centre is the mean energy of the middle 80% of its filled states, over all its element's atoms, and its marks are the means around their 10% and 90% points. Its count includes its share of the bonds, so a formally empty shell has one too.", "Energies are from the Fermi level, and states are counted down to −17 eV. A shell may have gaps between its marks, so its centre is a mean and needn't be a level. Weight in a distant band can pull a mark far out, and the centre too.", "Densities of states are of both spins, and are converged to about 5%, except beside narrow peaks and in dips. Those at the Fermi level are averaged over about 0.1 eV, so beside a steep edge they take in its tail.", "The rest of the states lies in shells that aren't named, such as most elements' outer s, or in no orbital, as between the atoms. Most metals' empty p shells aren't projected on, so their neighbours' counts and shares take in part of that weight.", "The d shell of Sc is wide enough to take in part of the neighbours' states, so its weight in the filled states and at the Fermi level can be too high.", "These states are calculated without spin–orbit coupling, which would split Sb 5p."], "structure": {"cell": {"a": 16.829, "b": 3.863, "c": 7.754, "beta": 103.28}, "sites": [["Sc", "4i", 0.1677, 0, 0.5849], ["Sc", "4i", 0.1736, 0, 0.0867], ["Sc", "4i", 0.4979, 0, 0.7336], ["Sb", "2a", 0, 0, 0], ["As", "2c", 0, 0, 0.5], ["As", "4i", 0.3351, 0, 0.1689], ["S", "4i", 0.3304, 0, 0.662]], "relaxed_in": "r²SCAN", "starting_structure": "a calculated one from the Alexandria database"}, "values": {"filled_shells": {"Sc 3d": {"electrons_per_atom": 1.8, "centre_eV": -3.18, "lower_mark_eV": null, "upper_mark_eV": -0.6}, "Sb 5s": {"electrons_per_atom": 1.5, "centre_eV": -9.96, "lower_mark_eV": -10.3, "upper_mark_eV": -8.4}, "Sb 5p": {"electrons_per_atom": 4.0, "centre_eV": -2.95, "lower_mark_eV": -5.1, "upper_mark_eV": -1.5}, "As 4s": {"electrons_per_atom": 1.6, "centre_eV": -11.49, "lower_mark_eV": -12.0, "upper_mark_eV": -10.5}, "As 4p": {"electrons_per_atom": 4.1, "centre_eV": -3.35, "lower_mark_eV": -5.1, "upper_mark_eV": -2.1}, "S 3p": {"electrons_per_atom": 4.8, "centre_eV": -5.09, "lower_mark_eV": -6.1, "upper_mark_eV": -3.5}}, "states_at_the_fermi_level_per_eV_per_atom": 0.31, "mean_states_per_eV_per_atom_in_ranges_from_the_fermi_level": {"−1.5 to 0 eV": 0.16, "−0.3 to 0 eV": 0.27, "0 to 0.3 eV": 0.37, "0 to 1.5 eV": 0.79}, "shares_at_the_fermi_level_percent": {"Sc 3d": 83, "As 4p": 5, "Sb 5p": 3, "S 3p": 3, "the rest": 6}, "states_at_the_fermi_level_per_eV_per_atom_of_its_element": {"Sc 3d": 0.52, "Sb 5s": 0.002, "Sb 5p": 0.1, "As 4s": 0.002, "As 4p": 0.066, "S 3p": 0.05}}, "ground_state": {"method": "r²SCAN", "program": "our DFT code", "energy_above_hull_meV_per_atom": 38, "magnetic_order": "none"}, "notes_on_the_results": {"notes": ["Part of Sc 3d lies far down, among the s bands, which pull its lower mark down to −8.1 eV, so that isn't given as a value.", "Within 1.5 eV of the Fermi level the density of states, per eV and atom and averaged over about 0.1 eV, is highest (1.53) at the upper end of that range. Within 1.5 eV of the Fermi level it is lowest (0.10) at −0.90 eV."]}, "run_times": {"this_property": ["Our DFT code, r²SCAN single point with density of states (12 atoms, 500 k-points, 2,916-point k-mesh for the density of states): 1.8 min on 16 vCPUs (AMD EPYC)."]}}